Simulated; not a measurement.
{"formula": "MgTi2Co2", "space_group": "P4/mbm", "property": "altermagnetism and spin splitting", "method": {"name": "r²SCAN", "program": "dft", "known_error": "Its classing of a given order agreed with a second analysis for all 137 antiferromagnets in our tests, so it is as sure as the calculated order and structure."}, "notes": ["In the calculated order, spins are parallel out to 2.76 Å, and opposed in all of the Co–Co pairs at 2.86 Å and in half at 3.88 Å. The real crystal's pattern can be another.", "The remaining notes are on the crystal's structure and ground state.", "r²SCAN puts the magnetic metals Cr, Fe and Co too low in energy beside many of their compounds, so one that has been made can seem unstable, most of all where that element is among its competing phases."], "caution": "Some of these results are doubtful; see the notes after them.", "structure": {"cell": {"a": 7.088, "c": 2.86}, "sites": [["Mg", "2a", 0, 0, 0], ["Ti", "4h", 0.1531, 0.6531, 0.5], ["Co", "4g", 0.3622, 0.8622, 0]], "relaxed_in": "r²SCAN", "starting_structure": "a calculated one from the Alexandria database"}, "values": {"is_altermagnet": false, "largest_spin_moment_within_a_sphere_μB": 0.64, "best_other_order_less_best_altermagnet_meV_per_magnetic_atom": -2.6}, "ground_state": {"method": "r²SCAN", "program": "dft", "energy_above_hull_meV_per_atom": 184, "magnetic_order": "antiferromagnetic"}, "notes_on_the_results": {"notes": ["It isn't an altermagnet, since a translation takes one spin's atoms to the other's, which makes the two spins' bands the same at every k-point. Of the orders that were searched, the best altermagnet lies within 4 meV per Co of it, which is too close to rank. That compares the best order of each sort on the structure and k-points of the search's rougher runs, and so leaves out what each gains by relaxing.", "The remaining notes are on the crystal's structure and ground state.", "DFT often gives a metal weak moments that the real one lacks, so this one's may not be real."]}}